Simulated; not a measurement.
{"formula": "MgRh2O4", "space_group": "Fd-3m", "property": "relaxed structure and formation energy", "method": {"name": "r²SCAN", "program": "dft", "known_error": "On oxides and halides in our tests, it missed measured formation enthalpies by 0.07 eV per atom and volumes by 1% on average. Its competing phases and elements may have used any of our builds. Put on one zero, their energies agreed within 0.13 meV per atom in nine of ten, but about one magnetic run in fifty ended in another state."}, "notes": ["A learned potential took the relaxation's first steps, and DFT finished it. No distortion of lower symmetry was looked for, except any that an order of spins or orbitals brings, so the crystal may be unstable against one.", "The hull is built from a list of measured and predicted phases of these elements, in the same method. Most of those were relaxed by a learned potential and then loosely by DFT, which in a few left the potential's cell as it was.", "In our tests the cohesive energies of 22 transition metals missed by 0.4 eV per atom on average, and a compound carries its elements' errors in proportion.", "The formation energy is relative to hcp Mg, fcc Rh and O₂ molecules.", "In our tests on compounds of Rh, Ir, Pd, Pt or Au with oxygen or a halogen, the gap in r²SCAN was typically 30 to 50% narrower than HSE06's, which may itself be too wide."], "caution": "Some of these results are doubtful; see the notes after them.", "values": {"formation_energy_eV_per_atom": -1.496, "energy_above_hull_meV_per_atom": 0, "cohesive_energy_eV_per_atom": 4.92, "band_gap_eV": 1.59, "gap_is_direct": true, "least_direct_gap_eV": 1.59, "density_g_per_cm3": 6.26, "volume_Å3_per_atom": 11.15, "magnetic_order": "none", "dimensions_of_bonding": 3, "is_polar": false, "nearest_neighbours_Å": {"Mg–O": 2.0, "Rh–O": 2.05}, "neighbours": {"Mg": "4 O at 2.00 Å [MgO₄ tetrahedron]", "Rh": "6 O at 2.05 Å [RhO₆ octahedron, angles 85 to 95°]", "O": "1 Mg at 2.00 Å and 3 Rh at 2.05 Å"}, "shortest_distances_of_other_pairs_Å": {"Rh–Rh": 3.02, "Mg–Rh": 3.54, "Mg–Mg": 3.7}, "lowest_mixture_of_other_formulas": [{"formula": "Rh2O3", "space_group": "Pbcn", "share_of_atoms": 0.714, "formation_energy_eV_per_atom": -0.894, "structure_is_from": "the Materials Project"}, {"formula": "MgO", "space_group": "Fm-3m", "share_of_atoms": 0.286, "formation_energy_eV_per_atom": -2.973, "structure_is_from": "the Materials Project"}], "energy_above_that_mixture_meV_per_atom": -8}, "measured": ["Measured at an unlisted temperature: a = 8.530 Å (Zeitschrift für anorganische und allgemeine Chemie 253, 177, 1947; COD 1539065). Cells that old were often given in kX units, and so may be 0.2% too short. The relaxed volume is 0.6% larger. In the measured cell, the relaxed fractional coordinates put every atom within 0.08 Å of its measured place. One Mg atom's 4 nearest O in the measured crystal lie at a mean of 1.92 Å, and in the relaxed one the same atoms lie at a mean of 2.00 Å. Either the calculation or the measurement may be at fault, since published coordinates are often much less sure than the cell.", "Measured: volume 11.08 Å³/atom (diffraction)."], "structure": {"origin_choice": 2, "cell": {"a": 8.548}, "sites": [["Mg", "8a", 0.125, 0.125, 0.125], ["Rh", "16d", 0.5, 0.5, 0.5], ["O", "32e", 0.26, 0.26, 0.26]], "relaxed_in": "r²SCAN", "before_relaxation": {"source": "a measured one from the Crystallography Open Database", "space_group": "Fd-3m", "origin_choice": 2, "cell": {"a": 8.53}, "sites": [["Mg", "8a", 0.125, 0.125, 0.125], ["Rh", "16d", 0.5, 0.5, 0.5], ["O", "32e", 0.255, 0.255, 0.255]]}}, "notes_on_the_results": {"notes": ["Through its 4 O, Mg shares corners with 12 Rh. Through its 6 O, Rh shares edges with 6 Rh, and corners with 6 Mg.", "Learned potentials relaxed some other structures of this formula and put them higher, and DFT didn't calculate them, so one may still be lower. The nearest is in space group Pnma, and is estimated to lie about 55 meV per atom higher.", "The relaxed crystal is itself among the listed phases, one from the Materials Project, and the Materials Project or the COD lists a sample in its space group.", "No moments survive from a start with parallel spins.", "The band gap is direct, at X."]}, "run_times": {"relaxation_and_ground_state": ["r²SCAN single point, 2 runs (14 atoms): 7 s (4×4×4 k-mesh, spin-polarised) and 7 s (6×6×6 k-mesh) on 4 vCPUs (Intel Xeon).", "r²SCAN relaxation (14 atoms, 4×4×4 k-mesh, 5 steps): 10 s on 4 vCPUs (Intel Xeon).", "r²SCAN single point with band energies, 3 runs (14 atoms, 4×4×4 k-mesh): from 3 s (bands at 17 k-points) to 8 s (bands at 32 k-points) on 4 vCPUs, summing to 18 s.", "Together these used 2.8 vCPU-minutes."]}}